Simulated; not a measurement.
{"formula": "FeNi6Pt12", "space_group": "R-3", "property": "plasma frequency and Fermi velocity", "method": {"name": "r²SCAN", "program": "The DFT code and BoltzTraP2 26.3.1", "known_error": "In our tests on 28 metals, its plasma frequencies missed the measured ones by 13% in the median and were mostly too high, most of all in the magnets Fe and FeSn, at 1.7 and 2.6 times the measured."}, "notes": ["BoltzTraP2 interpolated the bands from 10451 irreducible k-points. The sums over the Fermi surface are at 300 K, without spin–orbit coupling. The plasma frequency is Drude's, unscreened. All electrons are taken to have one mean free path λ, which isn't calculated. Correlations that make electrons heavier are left out.", "These are the figures of the magnetic order that is given, and can change much with that order.", "The remaining notes are on the crystal's structure and ground state.", "r²SCAN puts the magnetic metals Cr, Fe and Co too low in energy beside many of their compounds, so one that has been made can seem unstable, most of all where that element is among its competing phases.", "r²SCAN can give a metal moments that are too large, or that the real one lacks, and can choose the wrong order."], "structure": {"cell": {"a": 11.732, "c": 6.652}, "sites": [["Fe", "3a", 0, 0, 0], ["Ni", "18f", 0.0358, 0.2837, 0.3327], ["Pt", "18f", 0.0119, 0.14, 0.6665], ["Pt", "18f", 0.0672, 0.5616, 0.6686]], "relaxed_in": "r²SCAN", "starting_structure": "a calculated one from the Alexandria database"}, "values": {"plasma_frequency_eV": 3.21, "rms_fermi_velocity_1e5_m_per_s": 2.47, "resistivity_times_mean_free_path_1e-16_ohm_m2": 15.5, "lowest_plasma_frequency_eV": 3.06, "highest_plasma_frequency_eV": 3.48, "resistivity_times_mean_free_path_along_best_axis_1e-16_ohm_m2": 15.4, "resistivity_times_mean_free_path_along_worst_axis_1e-16_ohm_m2": 15.5, "spin_polarisation_of_current_percent": 44}, "ground_state": {"method": "r²SCAN", "program": "dft", "energy_above_hull_meV_per_atom": 49, "magnetic_order": "ferromagnetic"}, "notes_on_the_results": {"notes": ["The plasma frequency is 3.06 eV in the ab plane and 3.48 along c, with a root mean square of 3.21.", "The resistivity times λ is 15.5 × 10⁻¹⁶ Ω m² in the ab plane and 15.4 along c, with a harmonic mean of 15.5.", "The mean plasma frequency is 2.72 eV for the majority spin and 1.70 eV for the minority spin, which add in squares. In these sums the two spins have 0.29 and 0.61 states per eV and atom, with root-mean-square velocities of 3.69 and 1.59 × 10⁵ m/s. With one relaxation time, the current's spin polarisation is 44%, in favour of the majority spin."]}, "run_times": {"this_property": ["r²SCAN single point with band energies, 77 runs (19 atoms, 392 k-points, spin-polarised): from 88 s (bands at 234 k-points) to 4.9 min (bands at 238 k-points) on 16 vCPUs, summing to 3.4 h.", "BoltzTraP2, band interpolation and Boltzmann transport, 4 runs (19 atoms): from 10 s (27 bands, 60 irreducible k-points) to 25 s (28 bands, 1,170 irreducible k-points) on 4 vCPUs (AMD EPYC), summing to 72 s.", "BoltzTraP2, band interpolation and Boltzmann transport, 2 runs (19 atoms, 28 bands): 60 s (3,299 irreducible k-points) and 7.7 min (10,451 irreducible k-points) on 32 vCPUs (AMD EPYC).", "Together these used 59 vCPU-hours."]}}